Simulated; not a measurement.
{"formula": "GeSi", "crystal": "ordered SiGe", "space_group": "F-43m", "property": "how much a point defect lowers the lattice thermal conductivity", "of": {"defect": "Ba on Si's site", "site": "4c (0.25, 0.25, 0.25)", "charge": 0, "unpaired_electrons": 0, "masses_amu": {"Ba": 137.3, "Si": 28.1}, "1e20_per_cm3_as_percent_of_the_atoms": 0.21}, "method": {"programs": "VASP 6.6.1, with our own scripts for the relaxations and force constants", "steps": ["The defect's spin and starting structure were taken from a separate search of ours in VASP, among several structures. By that search's energies in r²SCAN, set against HSE06's band edges, this is its stable charge for Fermi levels from 0 to 0.75 eV above the valence-band top, in a gap of 1.09 eV.", "The aim was to relax it in r²SCAN in supercells of 64 and 216 sites, and in HSE06 and PBEsol in 64, and to take its force constants from moving the nearby atoms by ±0.02 Å, for its scattering of phonons. The runs have a cutoff of 420 eV and one k-point, away from Γ, but for r²SCAN's relaxation in the small supercell, which has 4 symmetric ones."], "sites_in_the_supercells": {"small": 64, "large": 216}}, "no_result": "Its force constants in r²SCAN, in the small supercell, leave one distortion unstable, but relaxing along that gained under 1 meV. So either its well is too flat for these force constants to resolve, or the single k-point has softened it, and no harmonic scattering rates can be given.", "structure": {"host": {"cell_in_Å": {"r²SCAN": {"a": 5.553}, "HSE06": {"a": 5.546}, "PBEsol": {"a": 5.56}}, "sites_in_r²SCAN": [["Ge", "4a", 0.0, 0.0, 0.0], ["Si", "4c", 0.25, 0.25, 0.25]], "starting_structure": "a calculated one from the Materials Project"}}, "run_times": ["r²SCAN relaxation in VASP, 2 runs (64 atoms): 387 to 588 s each on 32 vCPUs (AMD EPYC, Intel Xeon).", "r²SCAN relaxation in VASP, 2 runs (64 atoms): 54 to 60 s each on 16 vCPUs (AMD EPYC, Intel Xeon).", "r²SCAN force constants in VASP, 2 runs (64 atoms): 1,742 to 2,302 s each on 16 vCPUs (AMD EPYC).", "the change in the force constants, and the supercell's stability, 2 runs: 1 s each on 4 vCPUs (AMD EPYC)."]}